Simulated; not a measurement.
{"formula": "Ti3AgZn4", "space_group": "Pmmm", "property": "magnetic moments under pressure", "method": {"name": "r²SCAN, from cells of slightly less and more volume with the shape and atoms relaxed, at 0 K", "program": "dft", "known_error": "In our tests of r²SCAN on three strongly magnetic metals, the net moment's fall with pressure was within 12% of the measured one in two of them, but three times too small in YFe₂, and in 29 crystals whose d ln m/d ln V was 1 or more, another meta-GGA found no magnetic order in half, and typically differed by a factor of two in the rest."}, "notes": ["The remaining notes are on the crystal's structure and ground state.", "r²SCAN can give a metal moments that are too large, or that the real one lacks, and can choose the wrong order."], "structure": {"cell": {"a": 3.272, "b": 4.366, "c": 8.672}, "sites": [["Ti", "1a", 0, 0, 0], ["Ti", "2r", 0, 0.5, 0.245], ["Ag", "1c", 0, 0, 0.5], ["Zn", "1f", 0.5, 0.5, 0], ["Zn", "1h", 0.5, 0.5, 0.5], ["Zn", "2s", 0.5, 0, 0.2553]], "relaxed_in": "r²SCAN", "starting_structure": "a calculated one from the Alexandria database"}, "values": {"log_moment_slope_with_log_volume": 3.5, "hydrostatic_bulk_modulus_GPa": 111}, "ground_state": {"method": "r²SCAN", "program": "dft", "energy_above_hull_meV_per_atom": 102, "magnetic_order": "antiferromagnetic"}, "notes_on_the_results": {"notes": ["With 2% less and more volume (steps of 0.02 in ln V), and the shape and atoms relaxed, in the same magnetic order, the pressure changes by +2.32 and −2.11 GPa, which is a bulk modulus of 111 GPa. Each 1% of volume changes a by 0.51%, b by 0.25% and c by 0.23%.", "The integral of the spin density's size, which is 0.33 μB per atom, changes by −7.10% when squeezed and by +6.89% when stretched, so d ln m/d ln V is 3.50."]}, "run_times": {"this_property": ["r²SCAN relaxation in a fixed cell, 8 runs (16 atoms, 384 k-points, spin-polarised): from 49 s (1 step) to 2.7 min (3 steps) on 16 vCPUs (Intel Xeon), summing to 12 min."]}}